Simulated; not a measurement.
{"formula": "Li2Be2O3", "space_group": "C2/c", "property": "orbital make-up of the electronic states", "method": {"name": "r²SCAN, with Löwdin's projections of the states", "program": "our DFT code", "known_error": "In our tests on 61 crystals, our DFT code and VASP agreed within 0.05 eV on a centre and 1 point on a share nine times in ten, but another choice of orbitals often changes a share by 10 to 60% of itself, and typically moves a centre by 0.1 eV, or by 0.3 for an early metal's d and 0.7 for a metal's p."}, "notes": ["Our DFT code projects the states on free atoms' orbitals, made orthogonal by Löwdin's method, and our own script averages over energy, so counts and shares are approximate.", "A shell's centre is the mean energy of the middle 80% of its filled states, over all its element's atoms, and its marks are the means around their 10% and 90% points. Its count includes its share of the bonds, so a formally empty shell has one too.", "What a shell has below the lowest energy that is counted, as in the 2s bands of N, O and F, is left out, so its count can be short.", "Energies are from the valence-band top, and states are counted down to −12 eV. A shell may have gaps between its marks, so its centre is a mean and needn't be a level. Weight in a distant band can pull a mark far out, and the centre too.", "The shares of the highest filled and the lowest empty state are means over any states that are degenerate with them. Those within 0.3 eV can differ, since a flatter band nearby can outweigh that state.", "The remaining notes are on the crystal's structure and ground state.", "The gap in r²SCAN is typically 20 to 30% too narrow, by our tests."], "caution": "Some of these results are doubtful; see the notes after them.", "structure": {"cell": {"a": 10.525, "b": 9.002, "c": 4.77, "beta": 116.23}, "sites": [["Li", "4e", 0, 0.0758, 0.25], ["Li", "4e", 0, 0.7832, 0.25], ["Li", "8f", 0.0876, 0.4126, 0.6199], ["Be", "8f", 0.1809, 0.2366, 0.2586], ["Be", "8f", 0.209, 0.0752, 0.7959], ["O", "8f", 0.1227, 0.3851, 0.0564], ["O", "8f", 0.1459, 0.2173, 0.5574], ["O", "8f", 0.149, 0.0771, 0.0678]], "relaxed_in": "r²SCAN", "starting_structure": "a calculated one from the Alexandria database"}, "values": {"filled_shells": {"O 2p": {"electrons_per_atom": 5.2, "centre_eV": -2.25, "lower_mark_eV": -4.6, "upper_mark_eV": -0.5}}, "shares_within_0.3_eV_of_the_valence_band_top_percent": {"O 2p": 97, "the rest": 3}, "shares_within_0.3_eV_of_the_conduction_band_bottom_percent": {"O 2p": 3, "the rest": 97}, "shares_of_the_highest_filled_state_percent": {"O 2p": 98, "the rest": 2}, "shares_of_the_lowest_empty_state_percent": {"O 2p": 1, "the rest": 99}}, "ground_state": {"method": "r²SCAN", "program": "our DFT code", "energy_above_hull_meV_per_atom": 9, "magnetic_order": "none"}, "notes_on_the_results": {"notes": ["The rest of the states lies in shells that aren't named, such as most elements' outer s, or in no orbital, as between the atoms. At the conduction-band bottom it is so large that the named shells are a poor description. Most metals' empty p shells aren't projected on, so their neighbours' counts and shares take in part of that weight."]}, "run_times": {"this_property": ["Our DFT code, r²SCAN single point with density of states (28 atoms, 96 k-points, 1,053-point k-mesh for the density of states): 45 s on 16 vCPUs (Intel Xeon)."]}}